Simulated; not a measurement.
{"subject": "A step of wet etching: the Si–N bond of Si(OSiH₃)(NH₂)₂–NHSiH₃, attacked in water by F⁻, with 3 further water molecules", "context": "The cluster is a free molecule that stands for one site of silicon oxynitride, with no lattice to hold it. The etchant is met in ammonium fluoride and buffered HF. Clusters and etchants are crossed systematically, so this needn't be a workable etch, and one step's rate isn't a film's etch rate.", "cluster_smiles": "N[Si:1](N)(O[SiH3])[NH:2][SiH3]", "etchant_smiles": "[F-:3]", "numbered_atoms": "1 is the centre, 2 leaves it, and 3 or an atom like it attacks. Protons on N, O, S and halogens are free to move, so the names are of the starting forms.", "total_charge": -1, "method": {"search": "A learned potential (OrbMol-v2), with a correction for the solvent that we fitted to DFT, searched at random for the complexes, intermediates and saddles, with protons passing directly or by way of the other molecules. It kept only paths on which the named etchant breaks the named bond, though a water may bind the centre too, and which leave the cluster's other bonds whole. So an attack by another of the molecules, on another bond or on a capping group may be faster. Most of that search ran on a quicker network that we taught to copy the potential, which then refined the lowest. All structures are closed shells, so no path by way of radicals, or of the solid's own electrons and holes, was searched.", "structures_and_vibrations": "B3LYP-D4 in PySCF, in a C-PCM continuum of water with SMD's radii (but at least 2 Å for metals), then converged the lowest candidates, followed each saddle downhill to both its ends by relaxations in short steps, and gave the vibrations, by differences of its forces. Its basis is def2-SVP on H to F, and def2-TZVP on heavier atoms without the main groups' f functions, with diffuse functions on N, chalcogens and halogens. Every structure, vibration and energy here is from DFT or beyond. ", "energies": "Final energies are single points by PySCF, in the def2-TZVPD basis with density fitting, in SMD's continuum of water at 25 °C, with SMD18's radii for Br and I and at least 2 Å for each metal. Elements past Kr have def2's scalar-relativistic core potentials, and there is no other relativity, no spin–orbit coupling and no counterpoise correction. The second continuum is C-PCM, with 1.2 times the van der Waals radii (1.32 Å for H, and at least 2.4 Å for metals) and no surface tensions. The values in a vacuum are on the same structures. There most ions with two or more negative charges don't bind their last electrons, which only the basis holds in. CCSD(T) is a composite estimate of its basis limit in a vacuum, with ωB97M-V's solvation energy added: Hartree–Fock in quadruple zeta, MP2's correlation extrapolated from triple and quadruple zeta (both by PySCF), and Psi4's DLPNO-CCSD(T) less its local MP2 in triple zeta, with its normal cut-offs, but for a tight one on pairs and looser ones on triples. The bases are jun-cc-pV(n+d)Z for H, B to F and Al to Cl, cc-pwCVnZ for the d block, and aug-cc-pwCVnZ less its highest diffuse shell for the heavier p block, with core potentials from Cu on. The d block's outer cores and the heavier p block's d shells are correlated, and other cores are frozen. On 14 small reactions of ours, the local approximation was 0.014 eV (0.6% of their mean size) from canonical CCSD(T) on average, and at most 0.04 eV (3%), and bound every complex a little too weakly.", "charges_and_bond_orders": "Charges, Wiberg's bond orders (both in intrinsic atomic orbitals) and frontier levels are ωB97M-V's in SMD. Atoms are numbered by their lines in that point's own structure, and angles are in degrees.", "free_energies": "A free energy adds to each method's energy the zero-point and thermal terms of a rigid rotor and harmonic oscillator, with Grimme's free-rotor entropy for soft modes, at 1 mol/L. Each state is the lowest arrangement that was found for it, with no symmetry number or entropy of conformers, so values are for one bond. Changes of conformer and of hydrogen bonds, the moves of protons away from an intermediate's centre or within the reactants' and products' complexes, and a metal's uptake of water are all taken to be fast.", "barriers_and_rates": "The barrier is the largest rise in free energy along the path, from the separate reactants, their complex, or any intermediate that is reached before that rise's top. B3LYP-D4, with estimated thermal terms, judges which minima off the path are so reached. But where such a minimum seemed deep enough to raise the barrier, and its way in lay within about 30 kJ/mol of that top, ωB97M-V at 25 °C settles it for all methods. Every method's barrier is along the path that is lowest by ωB97M-V, which needn't be its own lowest. Rates are Eyring's, with no tunnelling or recrossing. The continuum is that of pure water at 25 °C at every temperature, which is a rough stand-in for a hot or concentrated bath, and its own entropy is counted in the energy. Bringing molecules together costs a gas's entropy here, so a barrier from the separate reactants probably grows too fast with temperature, by roughly 15 kJ/mol in 100 K, and these rates give no reliable activation energy."}, "known_errors": "These calculations missed their check against measurements, in every method. On 31 measured rates of molecules in water, ωB97M-V's barriers are 13 kJ/mol (17%) off on average, which is over a hundredfold in rate. It orders 49 of 53 clearly different pairs of molecules' rates rightly, but its differences are about as far off as the measured ones are large. Against 19 etch rates of Si, Ge and their compounds, each taken as one site's barrier, it's 27 kJ/mol (30%) off, and orders only 16 of 21 clear pairs rightly, so it doesn't predict selectivities. Its 22 activation energies are 30 kJ/mol (51%) too low on average. No molecule tested an oxidation, fluoride's attack on Si, or any bond of Si or Ge but Si–O, and nothing tested HfO₂, ZrO₂, a low-k film or any III–V compound but AlN. For Si–N bonds, ωB97M-V's barriers are 38 kJ/mol (40%) too low on average against six etch rates of silicon nitride, and they wrongly make it faster than silica in dilute HF. In our own tests, three new searches in place of the one, with an earlier and less thorough way of following them up, moved 102 barriers by 4 kJ/mol (6%) on average, 13 of them by over 10, and by at most 26. Converging and vibrating the structures again in a triple-zeta basis on every atom moved 21 smaller cases' barriers by 1.2 kJ/mol (1.4%) on average, and by at most 4. The forces leave out the grid's response. Adding it, on a finer grid, moved 34 structures' free energies by 0.3 kJ/mol on average (0.4% of a typical barrier), and by at most 3.", "separate_reactants": {"about": "The zero of every level is the cluster alone at 1 mol/L, and the etchant together with its waters at 1 mol/L, each in the continuum.", "cluster": {"centre": "Si2", "centre's_charge": 1.8, "centre's_neighbours": [{"atoms": "Si2–N4", "group": "NH(Si), which leaves", "length_ang": 1.722, "bond_order": 0.75, "charge": -1.2, "hydrogen_bonds_accepted": 0}, {"atoms": "Si2–N1", "group": "NH₂", "length_ang": 1.71, "bond_order": 0.82, "charge": -1.06, "hydrogen_bonds_accepted": 0, "angle_from_the_leaving_atom": 120}, {"atoms": "Si2–N3", "group": "NH₂", "length_ang": 1.702, "bond_order": 0.84, "charge": -1.05, "hydrogen_bonds_accepted": 0, "angle_from_the_leaving_atom": 108}, {"atoms": "Si2–O6", "group": "O(Si)", "length_ang": 1.654, "bond_order": 0.67, "charge": -1.02, "hydrogen_bonds_accepted": 0, "angle_from_the_leaving_atom": 101}], "highest_filled_eV": -9.398, "lowest_empty_eV": 0.854}, "etchant_with_its_waters": {"molecules": "F⁻ + 3 H₂O", "highest_filled_eV": -11.043, "imaginary_modes_counted_as_real_per_cm": ["44i"]}}, "mechanism": "associative: the centre takes a new group, and the bond breaks afterwards", "lowest_path_found": [{"point": "the reactants' complex", "molecules": "Si₃H₁₁N₃O + F⁻ + 3 H₂O", "free_energy_at_25_C_kJ_per_mol": {"ωB97M-V": 26.7, "PBE0-D3(BJ)": 21.0, "r²SCAN-D4": 19.8, "LC-ωPBE-D3(BJ)": 28.7, "ωB97M-V in C-PCM": 33.6}, "energy_without_thermal_terms_by_ωB97M-V_kJ_per_mol": -45.1, "centre": "Si2", "centre's_charge": 1.8, "centre's_neighbours": [{"atoms": "Si2–N6", "group": "NH(Si), which leaves", "length_ang": 1.706, "bond_order": 0.8, "charge": -1.2, "hydrogen_bonds_accepted": 0}, {"atoms": "Si2–N1", "group": "NH₂", "length_ang": 1.723, "bond_order": 0.79, "charge": -1.02, "hydrogen_bonds_accepted": 1, "angle_from_the_leaving_atom": 112}, {"atoms": "Si2–N3", "group": "NH₂", "length_ang": 1.724, "bond_order": 0.78, "charge": -1.02, "hydrogen_bonds_accepted": 1, "angle_from_the_leaving_atom": 112}, {"atoms": "Si2–O4", "group": "O(Si)", "length_ang": 1.651, "bond_order": 0.69, "charge": -1.01, "hydrogen_bonds_accepted": 0, "angle_from_the_leaving_atom": 102}], "imaginary_modes_counted_as_real_per_cm": ["17i"]}, {"point": "saddle 1", "what": "Between the two ends of its descents, Si2–F8 forms.", "unstable_mode_per_cm": "111i", "that_mode_mostly_changes": ["Si2–F8"], "free_energy_at_25_C_kJ_per_mol": {"ωB97M-V": 51.1, "PBE0-D3(BJ)": 54.2, "r²SCAN-D4": 46.2, "LC-ωPBE-D3(BJ)": 56.7, "ωB97M-V in C-PCM": 54.9}, "energy_without_thermal_terms_by_ωB97M-V_kJ_per_mol": -22.7, "centre": "Si2", "centre's_charge": 1.78, "centre's_neighbours": [{"atoms": "Si2–N6", "group": "NH(Si), which leaves", "length_ang": 1.723, "bond_order": 0.75, "charge": -1.19, "hydrogen_bonds_accepted": 0}, {"atoms": "Si2–N1", "group": "NH₂", "length_ang": 1.743, "bond_order": 0.74, "charge": -1.0, "hydrogen_bonds_accepted": 1, "angle_from_the_leaving_atom": 115}, {"atoms": "Si2–N3", "group": "NH₂", "length_ang": 1.723, "bond_order": 0.8, "charge": -1.05, "hydrogen_bonds_accepted": 0, "angle_from_the_leaving_atom": 120}, {"atoms": "Si2–O4", "group": "O(Si)", "length_ang": 1.676, "bond_order": 0.64, "charge": -1.02, "hydrogen_bonds_accepted": 0, "angle_from_the_leaving_atom": 98}, {"atoms": "Si2–F8", "group": "F", "length_ang": 2.457, "bond_order": 0.13, "charge": -0.7, "hydrogen_bonds_accepted": 2, "angle_from_the_leaving_atom": 80}]}, {"point": "intermediate 1", "what": "an adduct", "molecules": "Si₃H₁₁N₃OF⁻ + 3 H₂O", "free_energy_at_25_C_kJ_per_mol": {"ωB97M-V": 27.0, "PBE0-D3(BJ)": 28.7, "r²SCAN-D4": 20.7, "LC-ωPBE-D3(BJ)": 32.7, "ωB97M-V in C-PCM": 27.4}, "energy_without_thermal_terms_by_ωB97M-V_kJ_per_mol": -54.9, "centre": "Si2", "centre's_charge": 1.77, "centre's_neighbours": [{"atoms": "Si2–N6", "group": "NH(Si), which leaves", "length_ang": 1.745, "bond_order": 0.73, "charge": -1.18, "hydrogen_bonds_accepted": 0}, {"atoms": "Si2–N1", "group": "NH₂", "length_ang": 1.764, "bond_order": 0.72, "charge": -1.0, "hydrogen_bonds_accepted": 1, "angle_from_the_leaving_atom": 123}, {"atoms": "Si2–N3", "group": "NH₂", "length_ang": 1.768, "bond_order": 0.7, "charge": -0.99, "hydrogen_bonds_accepted": 1, "angle_from_the_leaving_atom": 119}, {"atoms": "Si2–O4", "group": "O(Si)", "length_ang": 1.765, "bond_order": 0.51, "charge": -1.03, "hydrogen_bonds_accepted": 0, "angle_from_the_leaving_atom": 89}, {"atoms": "Si2–F8", "group": "F", "length_ang": 1.796, "bond_order": 0.41, "charge": -0.65, "hydrogen_bonds_accepted": 1, "angle_from_the_leaving_atom": 90}]}, {"point": "saddle 2", "what": "Between the two ends of its descents, H23 moves from O9 to N6.", "unstable_mode_per_cm": "860i", "that_mode_mostly_changes": ["O9–H23", "N6–H23"], "free_energy_at_25_C_kJ_per_mol": {"ωB97M-V": 67.3, "PBE0-D3(BJ)": 63.8, "r²SCAN-D4": 51.3, "LC-ωPBE-D3(BJ)": 70.0, "ωB97M-V in C-PCM": 70.3}, "energy_without_thermal_terms_by_ωB97M-V_kJ_per_mol": -7.1, "note": "By ωB97M-V, with the thermal terms, it lies under a neighbouring minimum, and so is no barrier from that side.", "centre": "Si2", "centre's_charge": 1.78, "centre's_neighbours": [{"atoms": "Si2–N6", "group": "NH₂(Si), which leaves", "length_ang": 1.934, "bond_order": 0.48, "charge": -1.03, "hydrogen_bonds_accepted": 0}, {"atoms": "Si2–N1", "group": "NH₂", "length_ang": 1.725, "bond_order": 0.81, "charge": -1.04, "hydrogen_bonds_accepted": 0, "angle_from_the_leaving_atom": 92}, {"atoms": "Si2–N3", "group": "NH₂", "length_ang": 1.751, "bond_order": 0.74, "charge": -1.01, "hydrogen_bonds_accepted": 1, "angle_from_the_leaving_atom": 92}, {"atoms": "Si2–O4", "group": "O(Si)", "length_ang": 1.693, "bond_order": 0.61, "charge": -1.02, "hydrogen_bonds_accepted": 0, "angle_from_the_leaving_atom": 86}, {"atoms": "Si2–F8", "group": "F", "length_ang": 1.75, "bond_order": 0.46, "charge": -0.66, "hydrogen_bonds_accepted": 0, "angle_from_the_leaving_atom": 177}], "other_changing_bonds": [{"atoms": "N6–H23", "length_ang": 1.222, "bond_order": 0.51}, {"atoms": "O9–H23", "length_ang": 1.311, "bond_order": 0.35}]}, {"point": "intermediate 2", "what": "an adduct", "molecules": "Si₃H₁₂N₃OF + OH⁻ + 2 H₂O", "free_energy_at_25_C_kJ_per_mol": {"ωB97M-V": 69.9, "PBE0-D3(BJ)": 70.5, "r²SCAN-D4": 60.3, "LC-ωPBE-D3(BJ)": 74.8, "ωB97M-V in C-PCM": 71.8}, "energy_without_thermal_terms_by_ωB97M-V_kJ_per_mol": -13.8, "centre": "Si2", "centre's_charge": 1.79, "centre's_neighbours": [{"atoms": "Si2–N6", "group": "NH₂(Si), which leaves", "length_ang": 2.007, "bond_order": 0.41, "charge": -0.96, "hydrogen_bonds_accepted": 0}, {"atoms": "Si2–N1", "group": "NH₂", "length_ang": 1.745, "bond_order": 0.75, "charge": -1.02, "hydrogen_bonds_accepted": 1, "angle_from_the_leaving_atom": 89}, {"atoms": "Si2–N3", "group": "NH₂", "length_ang": 1.713, "bond_order": 0.82, "charge": -1.05, "hydrogen_bonds_accepted": 0, "angle_from_the_leaving_atom": 89}, {"atoms": "Si2–O4", "group": "O(Si)", "length_ang": 1.686, "bond_order": 0.62, "charge": -1.02, "hydrogen_bonds_accepted": 0, "angle_from_the_leaving_atom": 86}, {"atoms": "Si2–F8", "group": "F", "length_ang": 1.728, "bond_order": 0.48, "charge": -0.65, "hydrogen_bonds_accepted": 0, "angle_from_the_leaving_atom": 179}]}, {"point": "saddle 3", "what": "Between the two ends of its descents, Si2–N6 breaks.", "unstable_mode_per_cm": "40i", "that_mode_mostly_changes": ["Si2–N6"], "free_energy_at_25_C_kJ_per_mol": {"ωB97M-V": 75.7, "PBE0-D3(BJ)": 78.1, "r²SCAN-D4": 68.2, "LC-ωPBE-D3(BJ)": 85.3, "ωB97M-V in C-PCM": 78.7}, "energy_without_thermal_terms_by_ωB97M-V_kJ_per_mol": 6.3, "centre": "Si2", "centre's_charge": 1.89, "centre's_neighbours": [{"atoms": "Si2–N6", "group": "NH₂(Si), which leaves", "length_ang": 3.033, "bond_order": 0.06, "charge": -1.04, "hydrogen_bonds_accepted": 0}, {"atoms": "Si2–N1", "group": "NH₂", "length_ang": 1.715, "bond_order": 0.78, "charge": -1.03, "hydrogen_bonds_accepted": 1, "angle_from_the_leaving_atom": 74}, {"atoms": "Si2–N3", "group": "NH₂", "length_ang": 1.69, "bond_order": 0.85, "charge": -1.05, "hydrogen_bonds_accepted": 0, "angle_from_the_leaving_atom": 79}, {"atoms": "Si2–O4", "group": "O(Si)", "length_ang": 1.64, "bond_order": 0.7, "charge": -1.01, "hydrogen_bonds_accepted": 0, "angle_from_the_leaving_atom": 78}, {"atoms": "Si2–F8", "group": "F", "length_ang": 1.636, "bond_order": 0.59, "charge": -0.6, "hydrogen_bonds_accepted": 0, "angle_from_the_leaving_atom": 177}]}, {"point": "the products' complex", "molecules": "Si₂H₈N₂O₂F⁻ + SiH₅N + 2 H₂O", "free_energy_at_25_C_kJ_per_mol": {"ωB97M-V": 9.9, "PBE0-D3(BJ)": 12.4, "r²SCAN-D4": 0.5, "LC-ωPBE-D3(BJ)": 20.3, "ωB97M-V in C-PCM": 11.8}, "energy_without_thermal_terms_by_ωB97M-V_kJ_per_mol": -79.1, "centre": "Si2", "centre's_charge": 1.82, "centre's_neighbours": [{"atoms": "Si2–N6", "group": "NH₂(Si), which leaves", "length_ang": 4.128, "bond_order": 0, "charge": -1.02, "hydrogen_bonds_accepted": 1}, {"atoms": "Si2–N1", "group": "NH₂", "length_ang": 1.76, "bond_order": 0.72, "charge": -1.0, "hydrogen_bonds_accepted": 1}, {"atoms": "Si2–N3", "group": "NH₂", "length_ang": 1.76, "bond_order": 0.72, "charge": -1.01, "hydrogen_bonds_accepted": 1}, {"atoms": "Si2–O4", "group": "O(Si)", "length_ang": 1.775, "bond_order": 0.53, "charge": -1.05, "hydrogen_bonds_accepted": 0}, {"atoms": "Si2–F8", "group": "F", "length_ang": 1.764, "bond_order": 0.43, "charge": -0.66, "hydrogen_bonds_accepted": 1}, {"atoms": "Si2–O10", "group": "OH", "length_ang": 1.697, "bond_order": 0.68, "charge": -0.93, "hydrogen_bonds_accepted": 0}]}], "barrier": {"at_25_C_kJ_per_mol": {"ωB97M-V": 75.7, "PBE0-D3(BJ)": 78.1, "r²SCAN-D4": 68.2, "LC-ωPBE-D3(BJ)": 85.3, "ωB97M-V in C-PCM": 78.7}, "range_over_the_methods_kJ_per_mol": 17.1, "that_range_as_percent_of_ωB97M-V's_barrier": 23, "by_ωB97M-V_it_runs": "from the separate reactants to saddle 3", "its_parts_by_ωB97M-V_kJ_per_mol": {"energy_in_a_vacuum": -19.2, "the_continuum": 25.5, "zero_point_energy": 7.0, "thermal_enthalpy": -4.0, "minus_T_times_entropy": 66.3}, "the_same_rise_by_the_structures'_B3LYP-D4_kJ_per_mol": 88.3}, "rates": [{"celsius": 25, "barrier_by_ωB97M-V_kJ_per_mol": 75.7, "log10_of_the_rate_per_second_with_1_mol_per_L_of_etchant": {"ωB97M-V": -0.5, "PBE0-D3(BJ)": -0.9, "r²SCAN-D4": 0.8, "LC-ωPBE-D3(BJ)": -2.2, "ωB97M-V in C-PCM": -1.0}, "log10_of_the_dilute_rate_constant_from_the_separate_reactants_by_ωB97M-V_L_per_mol_s": -0.5}, {"celsius": 80, "barrier_by_ωB97M-V_kJ_per_mol": 87.5, "log10_of_the_rate_per_second_with_1_mol_per_L_of_etchant": {"ωB97M-V": -0.1, "PBE0-D3(BJ)": -0.4, "r²SCAN-D4": 1.0, "LC-ωPBE-D3(BJ)": -1.5, "ωB97M-V in C-PCM": -0.5}}], "net_reaction": {"about": "That bond's reaction with the neutral reagent, between separate molecules in the continuum with no explicit water, each at 1 mol/L but for water, which is pure. Against eight measured equilibria, ωB97M-V's net reactions are 28 kJ/mol (109%) too favourable for the four in which HF replaces a borate's OH, and 6 (47%) off on average for the rest. Against the NBS tables (Wagman et al., J. Phys. Chem. Ref. Data 11, Suppl. 2, 1982), ωB97M-V in SMD hydrates a lone HF 14 kJ/mol (43%) too weakly, and a water 4 kJ/mol (16%) too strongly, which by itself makes the side with HF too high.", "smiles": "F + N[Si](N)(N[SiH3])O[SiH3] >> N[SiH3] + N[Si](N)(F)O[SiH3]", "free_energy_at_25_C_kJ_per_mol": {"ωB97M-V": -80.5, "PBE0-D3(BJ)": -75.7, "r²SCAN-D4": -84.8, "LC-ωPBE-D3(BJ)": -74.9, "CCSD(T)": -79.5, "ωB97M-V in C-PCM": -81.0}, "energy_without_thermal_terms_by_ωB97M-V_kJ_per_mol": -72.7}, "starts_in_the_search": 9508, "series": ["Si–NHSiH₃, with NH₂ or OSiH₃ on the centre, in which what changes is the number of OSiH₃ groups on the centre", "Si(OSiH₃)(NH₂)₂–NHSiH₃ with each etchant"], "structures_ang": {"the separate cluster": ["N -0.035 -0.396 -2.389", "Si -0.227 -0.539 -0.695", "N -1.629 -1.474 -0.460", "N 1.040 -1.217 0.255", "Si 2.023 -0.392 1.412", "O -0.251 1.017 -0.133", "Si -1.161 2.187 0.565", "H -0.049 -1.234 -2.967", "H 0.623 0.284 -2.763", "H -2.465 -1.341 -1.025", "H -1.845 -1.887 0.443", "H 1.264 -2.199 0.098", "H 1.221 0.198 2.516", "H 2.969 -1.380 1.990", "H 2.813 0.718 0.814", "H -0.248 3.176 1.188", "H -2.047 1.609 1.606", "H -1.997 2.869 -0.455"], "the reactants' complex": ["N 0.170 2.227 0.199", "Si -0.353 0.678 0.743", "N -2.031 0.611 0.347", "O -0.066 0.429 2.349", "Si -0.639 0.475 3.884", "N 0.537 -0.581 0.013", "Si 1.424 -1.826 0.811", "F 0.362 -0.580 -2.883", "O 2.058 -2.481 -3.333", "O -2.224 -0.268 -2.424", "O 0.703 2.032 -2.652", "H 1.115 2.506 0.465", "H -0.459 3.016 0.357", "H -2.575 1.469 0.449", "H -2.565 -0.164 0.742", "H -2.080 0.117 3.910", "H 0.127 -0.497 4.698", "H -0.468 1.835 4.453", "H 0.518 -0.622 -1.017", "H 2.548 -1.301 1.631", "H 1.989 -2.721 -0.231", "H 0.578 -2.646 1.719", "H 2.299 -2.816 -2.457", "H 1.403 -1.750 -3.150", "H -2.198 0.068 -1.498", "H -1.270 -0.418 -2.642", "H 0.605 1.055 -2.788", "H 0.493 2.152 -1.697"], "saddle 1": ["N 0.876 -1.160 1.209", "Si 0.518 0.320 0.362", "N 0.773 1.760 1.274", "O 1.760 0.369 -0.762", "Si 3.239 0.998 -1.045", "N -0.805 0.223 -0.739", "Si -0.691 0.099 -2.451", "F -1.360 0.148 1.937", "O -0.367 -3.280 -0.060", "O -2.894 2.171 1.470", "O -2.591 -2.092 1.337", "H 0.421 -1.241 2.117", "H 1.874 -1.339 1.322", "H 0.082 1.972 1.990", "H 0.996 2.605 0.750", "H 4.219 0.539 -0.026", "H 3.201 2.484 -1.025", "H 3.691 0.548 -2.384", "H -1.732 0.150 -0.330", "H 0.050 -1.108 -2.911", "H -0.032 1.273 -3.084", "H -2.076 0.010 -2.987", "H 0.143 -2.513 0.343", "H -0.405 -3.080 -1.007", "H -2.295 1.389 1.647", "H -2.540 2.566 0.660", "H -2.138 -1.240 1.578", "H -1.918 -2.572 0.812"], "intermediate 1": ["N -1.021 1.902 -0.746", "Si 0.068 0.590 -0.293", "N -0.163 -0.992 -1.047", "O -0.904 0.149 1.113", "Si -2.393 -0.180 1.644", "N 1.436 0.825 0.764", "Si 1.424 0.542 2.457", "F 1.098 1.028 -1.698", "O 3.322 -0.556 -1.987", "O -3.144 0.748 -2.137", "O 2.047 -2.491 -0.360", "H -1.509 2.362 0.021", "H -0.635 2.614 -1.365", "H 3.014 -1.307 -1.435", "H -0.990 -1.513 -0.761", "H -3.042 -1.265 0.852", "H -3.289 1.009 1.582", "H -2.328 -0.626 3.062", "H 2.321 1.105 0.348", "H 1.123 -0.857 2.865", "H 0.522 1.431 3.240", "H 2.808 0.827 2.944", "H -0.093 -1.017 -2.063", "H 2.566 0.068 -1.945", "H -2.369 1.154 -1.648", "H -3.010 -0.207 -2.046", "H 1.941 -3.358 -0.779", "H 1.201 -1.987 -0.582"], "saddle 2": ["N -1.114 0.225 -2.657", "Si -0.285 0.645 -1.204", "N -0.622 2.040 -0.202", "O 0.986 -0.334 -0.661", "Si 2.561 -0.496 -1.064", "N -1.448 -0.483 -0.149", "Si -1.033 -2.200 -0.133", "F 0.840 1.607 -2.138", "O -1.476 0.171 2.299", "O 1.006 -0.256 2.957", "O 1.494 2.213 1.695", "H -1.956 -0.339 -2.701", "H -0.869 0.633 -3.554", "H -0.518 2.949 -0.649", "H -1.459 2.036 0.376", "H 3.362 0.707 -0.726", "H 2.737 -0.793 -2.510", "H 3.097 -1.643 -0.287", "H -2.423 -0.352 -0.437", "H -0.036 -2.477 0.923", "H -2.272 -2.955 0.202", "H -0.547 -2.697 -1.440", "H -1.461 -0.152 1.028", "H -2.086 -0.447 2.727", "H 1.310 -0.978 2.388", "H 0.021 -0.141 2.725", "H 0.762 2.160 1.025", "H 1.429 1.354 2.167"], "intermediate 2": ["N 1.742 -0.615 -1.423", "Si 1.173 -0.171 0.166", "N 0.133 -1.149 1.113", "O 1.566 1.371 0.724", "Si 2.594 1.958 1.854", "N -0.437 0.681 -0.675", "Si -1.256 1.925 0.313", "F 2.568 -0.875 0.906", "O -0.128 -2.678 -2.272", "O -3.113 -1.161 0.933", "O -2.229 -1.265 -1.487", "H 1.516 -0.034 -2.228", "H 2.714 -0.910 -1.485", "H -0.882 -1.175 1.061", "H 0.507 -1.816 1.779", "H 4.013 1.830 1.434", "H 2.422 1.276 3.163", "H 2.286 3.399 2.030", "H -0.127 1.137 -1.540", "H -1.223 1.555 1.740", "H -2.667 2.005 -0.138", "H -0.605 3.230 0.078", "H -0.963 -2.177 -2.019", "H 0.589 -2.065 -1.984", "H -3.406 -2.052 1.170", "H -1.129 -0.061 -1.003", "H -2.822 -1.227 -0.047", "H -2.835 -0.936 -2.165"], "saddle 3": ["N 1.745 -0.925 -1.071", "Si 1.618 -0.617 0.610", "N 0.329 -1.343 1.428", "O 1.914 0.945 1.016", "Si 2.646 2.324 0.494", "N -0.740 0.810 -0.656", "Si -1.298 1.970 0.491", "F 2.908 -1.413 1.226", "O -0.267 -2.900 -1.870", "O -2.831 -1.343 1.270", "O -2.423 -1.521 -1.253", "H 1.429 -0.205 -1.718", "H 2.638 -1.304 -1.388", "H 0.464 -1.595 2.406", "H -0.648 -1.124 1.244", "H 4.118 2.131 0.451", "H 2.319 3.407 1.449", "H 2.166 2.685 -0.861", "H -0.349 1.205 -1.512", "H -1.272 1.410 1.864", "H -2.689 2.460 0.257", "H -0.395 3.147 0.431", "H -1.122 -2.401 -1.666", "H 0.440 -2.279 -1.586", "H -3.398 -0.575 1.428", "H -1.366 0.025 -0.906", "H -3.201 -1.571 -1.826", "H -2.735 -1.404 0.247"], "the products' complex": ["N 0.349 0.375 -1.396", "Si 0.736 -1.229 -0.784", "N -0.128 -1.922 0.584", "O -0.361 -2.007 -1.942", "Si -1.947 -2.090 -2.259", "N 0.886 1.733 2.087", "Si 1.947 3.074 1.805", "F 1.838 -0.463 0.361", "O -2.464 -0.496 1.277", "O 2.071 -2.056 -1.424", "O -1.334 1.867 0.287", "H 1.077 1.078 -1.283", "H -0.012 0.417 -2.347", "H 0.380 -1.952 1.466", "H -0.565 -2.828 0.421", "H -2.682 -2.907 -1.252", "H -2.591 -0.747 -2.297", "H -2.152 -2.729 -3.588", "H 1.169 0.854 1.637", "H 2.099 3.225 0.337", "H 1.326 4.294 2.379", "H 3.311 2.941 2.393", "H -2.221 0.405 0.969", "H -1.650 -1.020 1.042", "H 1.804 -2.632 -2.154", "H 0.613 1.550 3.054", "H -0.662 1.946 1.008", "H -0.834 1.318 -0.381"]}, "run_times": ["search by a learned potential (OrbMol-v2) plus a model of solvation (28 atoms): 1,205 s on 32 vCPUs (Intel Xeon).", "convergence of saddles, with the descents to their ends, by B3LYP-D4 in C-PCM water, in PySCF, 3 runs (28 atoms): 640 to 830 s each on 8 vCPUs (AMD EPYC, Intel Xeon).", "relaxation of the lowest candidates by B3LYP-D4 in C-PCM water, in PySCF, 5 runs (18 to 28 atoms): 219 to 774 s each on 8 vCPUs (AMD EPYC).", "vibrations by B3LYP-D4 in C-PCM water, in PySCF, 7 runs (28 atoms): 463 to 622 s each on 32 vCPUs (AMD EPYC, Intel Xeon).", "search by a learned potential (OrbMol-v2) plus a model of solvation, 3 runs (10 to 18 atoms): 86 to 200 s each on 16 vCPUs (AMD EPYC, Intel Xeon).", "vibrations by B3LYP-D4 in C-PCM water, in PySCF (18 atoms): 297 s on 16 vCPUs (AMD EPYC).", "relaxation of the lowest candidates by B3LYP-D4 in C-PCM water, in PySCF, 4 runs (2 to 13 atoms): 12 to 149 s each on 4 vCPUs (AMD EPYC, Intel Xeon).", "vibrations by B3LYP-D4 in C-PCM water, in PySCF, 4 runs (2 to 13 atoms): 7 to 357 s each on 4 vCPUs (AMD EPYC, Intel Xeon).", "search by a learned potential (OrbMol-v2) plus a model of solvation, 2 runs (2 to 7 atoms): 11 to 22 s each on 4 vCPUs (AMD EPYC).", "def2-TZVPD single points in PySCF, in four functionals in SMD water, and in ωB97M-V also in C-PCM and a vacuum, 12 runs (2 to 28 atoms): 11 to 1,178 s each on 4 vCPUs (AMD EPYC, Intel Xeon)."]}